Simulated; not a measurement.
{"formula": "La2O2ICl", "space_group": "P4mm", "property": "relaxed structure and formation energy", "method": {"name": "r²SCAN", "program": "dft", "known_error": "On oxides and halides in our tests, it missed measured formation enthalpies by 0.07 eV per atom and volumes by 1% on average. Its competing phases and elements may have used any of our builds. Put on one zero, their energies agreed within 0.13 meV per atom in nine of ten, but about one magnetic run in fifty ended in another state."}, "notes": ["A learned potential took the relaxation's first steps, and DFT finished it. No distortion of lower symmetry was looked for, except any that an order of spins or orbitals brings, so the crystal may be unstable against one.", "The values with spin–orbit coupling rest on a further run, with no atom moved. All the others leave it out.", "The hull is built from a list of measured and predicted phases of these elements, in the same method. Most of those were relaxed by a learned potential and then loosely by DFT, which in a few left the potential's cell as it was.", "A label such as La1 counts that element's sites, in the structure's order.", "Our list of phases has no other structure of this formula, so none was compared.", "The gap in r²SCAN is typically 20 to 30% too narrow, by our tests.", "With spin–orbit coupling a gap in r²SCAN is usually too narrow, so it needn't be nearer the real one than the gap without."], "structure": {"cell": {"a": 4.128, "c": 8.19}, "sites": [["La", "1a", 0, 0, 0], ["La", "1b", 0.5, 0.5, 0.294], ["O", "2c", 0.5, 0, 0.152], ["I", "1a", 0, 0, 0.5315], ["Cl", "1b", 0.5, 0.5, 0.8437]], "relaxed_in": "r²SCAN", "before_relaxation": {"source": "a calculated one, made by putting other elements into a structure from the Materials Project or the Crystallography Open Database and relaxing it with the learned potential PET-OMat", "space_group": "P4mm", "cell": {"a": 4.123, "c": 8.398}, "sites": [["La", "1a", 0, 0, 0], ["La", "1b", 0.5, 0.5, 0.2884], ["O", "2c", 0.5, 0, 0.1477], ["I", "1a", 0, 0, 0.5206], ["Cl", "1b", 0.5, 0.5, 0.8422]]}}, "values": {"formation_energy_eV_per_atom": -3.27, "energy_above_hull_meV_per_atom": 23, "cohesive_energy_eV_per_atom": 5.95, "band_gap_eV": 3.93, "gap_is_direct": true, "least_direct_gap_eV": 3.93, "density_g_per_cm3": 5.62, "volume_Å3_per_atom": 23.26, "magnetic_order": "none", "formation_energy_with_spin_orbit_eV_per_atom": -3.266, "band_gap_with_spin_orbit_eV": 3.63, "least_direct_gap_with_spin_orbit_eV": 3.63, "dimensions_of_bonding": 3, "is_polar": true, "nearest_neighbours_Å": {"La–O": 2.37, "La–Cl": 3.19, "La–I": 3.51}, "neighbours": {"La1": "4 O at 2.41 Å, 4 Cl at 3.19 Å, 4 La at 3.78 Å and 1 I at 3.84 Å [1 more I at 4.35 Å]", "La2": "4 O at 2.37 Å and 4 I at 3.51 Å [LaO₄I₄ square antiprism]", "O": "4 La (2 at 2.37 and 2 at 2.41 Å)", "I": "5 La (4 at 3.51 and 1 at 3.84 Å)", "Cl": "4 La at 3.19 Å"}, "lowest_mixture_of_other_formulas": [{"formula": "LaOCl", "space_group": "P4/nmm", "share_of_atoms": 0.5, "formation_energy_eV_per_atom": -3.51, "structure_is_from": "the Materials Project"}, {"formula": "LaOI", "space_group": "P4/nmm", "share_of_atoms": 0.5, "formation_energy_eV_per_atom": -3.075, "structure_is_from": "the Materials Project"}], "energy_above_that_mixture_meV_per_atom": 23}, "notes_on_the_results": {"notes": ["Through its 4 O, 1 I and 4 Cl, La1 shares faces with 4 La, edges with 4 La, and corners with 8 La. Through its 4 O and 4 I, La2 shares faces with 4 La, edges with 4 La, and corners with 8 La.", "The formation energy is relative to double hcp La, O₂ molecules, solid I₂ and Cl₂ molecules.", "No moments survive from a start with parallel spins.", "The band gap is direct, at Γ."]}, "run_times": {"relaxation_and_ground_state": ["The learned potential PET-MAD, first guess at the structure, which DFT may not use (6 atoms): 10 s on 4 vCPUs (Intel Xeon).", "r²SCAN single point, 3 runs (6 atoms): from 6 s (75 k-points) to 13 s (294 k-points) on 4 vCPUs (Intel Xeon), summing to 28 s.", "r²SCAN relaxation (6 atoms, 64 k-points, 6 steps): 14 s on 4 vCPUs (Intel Xeon).", "r²SCAN single point with band energies, 2 runs (6 atoms, 64 k-points): 7 s (bands at 3 k-points) and 18 s (bands at 63 k-points) on 4 vCPUs (Intel Xeon).", "r²SCAN+SOC single point with band energies (6 atoms, 75 k-points, bands at 10 k-points): 14 s on 4 vCPUs (Intel Xeon).", "r²SCAN+SOC single point with band energies (6 atoms, 75 k-points, with a search for the band edges over many further k-points): 8 s on 16 vCPUs (Intel Xeon).", "Together these used 8.2 vCPU-minutes."]}}